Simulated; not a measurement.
{"material": "amorphous SiO₂/largely crystalline HfO₂ with an oxide layer of 75% Ag and 25% B", "family": "dipole layers between amorphous silica and largely crystalline hafnia", "design": {"dopant": "B", "codopant": "Ag", "share": 75}, "added_cations_1e14_per_cm2": {"Ag": 5.44, "B": 1.81}, "method": "Learned potentials made this structure. NEP89 quenched the two films, and PET-MAD relaxed them, and then, with every mass set to 25 u, melted the middle of the stack at 5000 K, held it at 3200 K for 4.5 ps, cooled it to 1400 K in 9 ps and then to 100 K, and relaxed it. r²SCAN at 500 eV (PAW, Γ point, dipole correction) then relaxed it for up to 12 steps, towards 0.12 eV/Å. Atoms tagged 0 stayed where the potentials put them, and those tagged 2 moved as one body. The undoped stacks' and crystalline oxides' values were calculated beforehand in the DFT code, with the same PAW files. A threshold shift is the vacuum step of a blank, which is the same stack with a layer of HfO₂, less this stack's.", "check_against_measurements": "This method missed its check: for six elements, differences between mean shifts were 0.32 V off, where 0.25 was allowed and predicting no change gives 0.44. That supports a large change's direction, and not its size. The other quantities are unchecked. No measured shift was compared for Ag. No measured shift was compared for B.", "limits": "There is no silicon channel, gate metal or fixed charge, and the layer was put at the interface by hand. The potentials have no explicit long-range electrostatics. PET-MAD's energies favour large dipoles more than r²SCAN's do, so it probably exaggerates differences between layers. The slab's free faces can set its gap. The melt's height is fixed by an assumed volume for each oxide, which the added thickness mostly repeats.", "note": "This is one small glass. Its step scatters from glass to glass by 0.6 to 1.2 V, depending on the layer, so only the mean of many is a prediction. A state's shares are as the DFT code divides it among the atoms, and another division would give other shares.", "zero_of_the_shifts": "The blank only adds HfO₂ to HfO₂, which should shift nothing, yet its vacuum step lies 0.26 ± 0.05 V from that of the stack with no layer, for an unknown cause. So the zero of these shifts is unsure by about that much, and those from the blank were mostly more negative than the measured ones.", "threshold_shift_of_all_cells_V": {"mean": -0.777, "standard_error": 0.094, "cells": 124, "mean_from_the_stack_with_no_layer": -0.51}, "r2SCAN": {"vacuum_step_hafnia_less_silica_eV": 0.013, "slab_gap_eV": 2.42, "highest_filled_state_shares": {"O": 0.96, "Si": 0.0, "Hf": 0.04, "Ag": 0.0, "B": 0.0}, "lowest_empty_state_shares": {"O": 0.42, "Si": 0.04, "Hf": 0.04, "Ag": 0.5, "B": 0.0}, "threshold_shift_V": -1.693, "largest_force_left_eV_per_angstrom": 0.093, "dopants": {"Ag": {"effective_coordination_number": 2.67, "oxygen_bond_angstrom": 2.271, "share_of_its_oxygens_on_Si": 0.62, "share_of_its_oxygens_on_Hf": 0.46}, "B": {"effective_coordination_number": 2.98, "oxygen_bond_angstrom": 1.376, "share_of_its_oxygens_on_Si": 0.33, "share_of_its_oxygens_on_Hf": 0.67}}, "Si_O_Si_bridges": 43, "oxygens_on_one_Si": 10, "O_O_bonds": 0}, "structure_from_the_learned_potentials": {"cell_angstrom": [10.5, 10.5, 29.0], "elements": "O O Si O O Si O Si Si O O O Si O O O O O O O O O O Si O O O O O Si Si O Si Si O O O O Si O O O O Si Si O Si Si Si O O Si Si O Si O O O Si O O O Si O Si O O Si O O O Si O O Hf O O O Hf O Hf O O O O O O Hf O O Hf O O O O O Hf O Hf O Hf O Hf O Hf Hf O Hf Hf Hf O Hf O O Hf O O Hf O Hf O Hf O O O O O O O O Hf Hf O Hf O O O O Hf O Hf O O O Ag O O O B O Ag B Ag Ag O Ag O Ag", "tags": "10111001000001111011110001100110010111100010001010000010110100100001101012122121121112211211112112221122221222212121212211221221111211122221121211111111111111", "positions_angstrom": [[6.22, 6.99, 11.232], [4.267, 9.809, 9.026], [4.13, 1.229, 11.717], [8.562, 5.589, 13.767], [9.077, 3.166, 14.478], [1.011, 0.326, 6.979], [6.202, 9.382, 7.106], [6.909, 0.034, 12.158], [4.406, 6.244, 7.447], [1.91, 1.123, 5.877], [3.037, 5.492, 7.838], [6.726, 3.792, 5.418], [10.164, 8.204, 6.866], [1.113, 6.539, 10.249], [7.34, 10.499, 13.67], [2.952, 0.696, 12.717], [8.74, 3.642, 11.759], [7.624, 4.59, 7.836], [2.118, 9.61, 10.698], [5.303, 0.102, 11.804], [4.618, 2.717, 12.114], [3.381, 1.297, 10.253], [8.337, 10.475, 8.096], [10.288, 6.881, 9.407], [7.386, 8.302, 9.145], [2.027, 4.116, 9.619], [7.645, 9.172, 11.532], [5.408, 3.419, 7.7], [9.9, 5.67, 8.401], [1.837, 10.093, 12.23], [5.084, 2.522, 15.905], [10.489, 1.35, 7.684], [3.357, 1.663, 6.404], [2.136, 5.34, 10.712], [8.288, 2.269, 6.764], [1.704, 4.648, 12.096], [3.601, 6.117, 10.847], [4.46, 3.38, 14.655], [7.548, 7.812, 10.648], [9.252, 4.658, 5.914], [2.946, 2.609, 7.685], [0.332, 9.541, 6.253], [2.039, 8.745, 13.118], [2.288, 4.052, 8.013], [7.985, 3.82, 6.446], [8.599, 2.178, 9.4], [7.838, 2.754, 10.697], [4.647, 9.438, 7.485], [2.861, 10.42, 9.516], [0.233, 6.815, 6.231], [1.908, 10.267, 8.203], [6.268, 4.406, 8.689], [8.918, 1.454, 8.002], [4.84, 5.424, 6.082], [5.176, 3.732, 13.251], [10.433, 8.205, 8.48], [0.381, 0.25, 12.363], [6.627, 3.744, 10.132], [7.622, 9.087, 7.759], [9.036, 7.072, 10.553], [4.16, 0.255, 6.632], [5.475, 5.844, 8.656], [8.334, 4.029, 13.331], [4.175, 7.852, 7.238], [10.364, 5.351, 6.869], [8.543, 8.26, 6.706], [1.026, 4.237, 7.012], [4.766, 6.558, 11.898], [4.95, 5.293, 12.895], [4.233, 2.712, 5.488], [7.396, 1.417, 11.45], [5.255, 3.833, 6.103], [0.642, 1.965, 17.753], [6.605, 0.711, 23.522], [9.569, 0.756, 18.002], [6.608, 4.21, 23.532], [1.354, 0.709, 23.522], [3.488, 2.754, 18.91], [2.649, 9.451, 23.153], [0.114, 0.623, 19.893], [7.93, 2.572, 16.172], [9.375, 2.458, 21.763], [5.29, 9.404, 17.842], [0.248, 9.199, 17.66], [0.555, 4.218, 19.785], [9.046, 7.71, 23.574], [6.653, 5.957, 21.57], [6.58, 5.058, 18.15], [0.067, 7.669, 19.86], [6.65, 9.46, 21.565], [1.455, 6.001, 19.355], [10.47, 6.467, 17.389], [3.08, 7.957, 15.055], [8.304, 9.567, 18.707], [6.654, 2.467, 21.568], [2.603, 0.549, 19.582], [9.158, 6.084, 15.67], [1.402, 5.955, 21.57], [2.652, 2.454, 23.156], [6.606, 7.712, 23.523], [1.476, 9.391, 19.44], [0.209, 7.317, 14.921], [7.901, 9.457, 23.149], [4.122, 9.453, 21.763], [10.488, 0.708, 22.049], [7.902, 2.456, 23.152], [2.451, 6.671, 17.478], [7.902, 5.957, 23.155], [2.65, 5.952, 23.158], [10.487, 7.707, 22.049], [3.795, 7.704, 23.58], [6.479, 9.493, 19.501], [3.8, 4.203, 23.582], [4.235, 7.726, 12.951], [5.236, 7.705, 22.052], [8.139, 4.675, 16.684], [4.124, 5.955, 21.769], [1.481, 2.385, 19.436], [1.353, 7.704, 23.525], [10.491, 4.208, 22.053], [5.348, 4.207, 19.591], [4.118, 7.693, 18.317], [9.046, 0.705, 23.574], [9.373, 9.459, 21.757], [7.852, 6.387, 18.949], [3.794, 0.699, 23.576], [1.404, 2.464, 21.569], [5.399, 7.835, 19.894], [9.086, 0.85, 16.071], [5.416, 0.631, 19.783], [9.123, 7.708, 18.361], [5.241, 4.207, 22.056], [5.862, 3.531, 16.93], [4.057, 0.572, 18.229], [2.647, 7.746, 19.78], [4.126, 2.457, 21.769], [1.4, 9.455, 21.566], [9.05, 4.206, 23.576], [5.236, 0.705, 22.05], [8.202, 7.599, 16.418], [1.442, 7.954, 16.429], [1.357, 4.207, 23.531], [8.202, 2.134, 18.107], [9.374, 5.957, 21.766], [0.976, 5.983, 13.488], [3.177, 5.035, 19.297], [5.37, 6.38, 17.376], [6.768, 3.607, 13.414], [4.027, 3.976, 19.239], [2.806, 9.305, 17.696], [5.389, 7.08, 15.23], [3.124, 8.138, 13.714], [10.006, 0.687, 14.214], [0.83, 2.586, 12.244], [6.351, 1.626, 15.465], [7.569, 9.141, 15.162], [3.967, 1.577, 16.554], [9.548, 8.623, 13.21]]}, "structure_after_r2SCAN": {"cell_angstrom": [10.5, 10.5, 29.0], "elements": "O O Si O O Si O Si Si O O O Si O O O O O O O O O O Si O O O O O Si Si O Si Si O O O O Si O O O O Si Si O Si Si Si O O Si Si O Si O O O Si O O O Si O Si O O Si O O O Si O O Hf O O O Hf O Hf O O O O O O Hf O O Hf O O O O O Hf O Hf O Hf O Hf O Hf Hf O Hf Hf Hf O Hf O O Hf O O Hf O Hf O Hf O O O O O O O O Hf Hf O Hf O O O O Hf O Hf O O O Ag O O O B O Ag B Ag Ag O Ag O Ag", "tags": "10111001000001111011110001100110010111100010001010000010110100100001101012122121121112211211112112221122221222212121212211221221111211122221121211111111111111", "positions_angstrom": [[6.207, 6.976, 11.222], [4.267, 9.809, 9.026], [4.1, 1.247, 11.688], [8.527, 5.548, 13.698], [9.025, 3.125, 14.446], [1.011, 0.326, 6.979], [6.202, 9.382, 7.106], [6.868, 0.021, 12.132], [4.406, 6.244, 7.447], [1.91, 1.123, 5.877], [3.037, 5.492, 7.838], [6.726, 3.792, 5.418], [10.164, 8.204, 6.866], [1.108, 6.523, 10.248], [7.265, 10.456, 13.646], [2.934, 0.715, 12.698], [8.729, 3.612, 11.739], [7.624, 4.59, 7.836], [2.134, 9.594, 10.703], [5.272, 0.12, 11.753], [4.576, 2.742, 12.06], [3.35, 1.304, 10.223], [8.337, 10.475, 8.096], [10.288, 6.881, 9.407], [7.386, 8.302, 9.145], [2.014, 4.103, 9.608], [7.615, 9.17, 11.507], [5.408, 3.419, 7.7], [9.9, 5.67, 8.401], [1.818, 10.111, 12.221], [4.987, 2.43, 15.841], [10.489, 1.35, 7.684], [3.357, 1.663, 6.404], [2.132, 5.319, 10.702], [8.288, 2.269, 6.764], [1.71, 4.612, 12.079], [3.603, 6.068, 10.806], [4.397, 3.344, 14.608], [7.535, 7.803, 10.645], [9.252, 4.658, 5.914], [2.946, 2.609, 7.685], [0.332, 9.541, 6.253], [1.986, 8.793, 13.154], [2.288, 4.052, 8.013], [7.985, 3.82, 6.446], [8.599, 2.178, 9.4], [7.82, 2.735, 10.689], [4.647, 9.438, 7.485], [2.856, 10.409, 9.518], [0.233, 6.815, 6.231], [1.908, 10.267, 8.203], [6.268, 4.406, 8.689], [8.918, 1.454, 8.002], [4.84, 5.424, 6.082], [5.125, 3.733, 13.225], [10.433, 8.205, 8.48], [0.366, 0.28, 12.29], [6.616, 3.73, 10.122], [7.622, 9.087, 7.759], [9.032, 7.072, 10.547], [4.16, 0.255, 6.632], [5.475, 5.844, 8.656], [8.29, 3.991, 13.296], [4.175, 7.852, 7.238], [10.364, 5.351, 6.869], [8.543, 8.26, 6.706], [1.026, 4.237, 7.012], [4.739, 6.551, 11.873], [4.912, 5.306, 12.9], [4.233, 2.712, 5.488], [7.388, 1.396, 11.438], [5.255, 3.833, 6.103], [0.547, 1.81, 17.656], [6.469, 0.552, 23.433], [9.464, 0.608, 17.903], [6.472, 4.052, 23.443], [1.218, 0.55, 23.434], [3.38, 2.583, 18.82], [2.513, 9.293, 23.065], [-0.007, 0.479, 19.794], [7.832, 2.482, 16.114], [9.239, 2.3, 21.674], [5.176, 9.246, 17.75], [0.129, 9.066, 17.574], [0.423, 4.065, 19.69], [8.91, 7.552, 23.486], [6.517, 5.799, 21.482], [6.485, 4.923, 18.13], [-0.054, 7.528, 19.774], [6.514, 9.302, 21.476], [1.338, 5.84, 19.285], [10.361, 6.339, 17.3], [3.034, 7.806, 14.987], [8.176, 9.442, 18.626], [6.518, 2.309, 21.48], [2.491, 0.394, 19.496], [9.082, 5.959, 15.638], [1.266, 5.796, 21.482], [2.516, 2.296, 23.068], [6.47, 7.553, 23.435], [1.359, 9.246, 19.371], [0.124, 7.224, 14.85], [7.765, 9.299, 23.06], [3.986, 9.295, 21.674], [10.352, 0.55, 21.96], [7.766, 2.298, 23.064], [2.339, 6.52, 17.394], [7.766, 5.799, 23.067], [2.514, 5.794, 23.069], [10.351, 7.549, 21.961], [3.659, 7.546, 23.492], [6.35, 9.335, 19.418], [3.664, 4.045, 23.494], [4.148, 7.745, 12.842], [5.1, 7.547, 21.964], [8.033, 4.571, 16.638], [3.988, 5.797, 21.681], [1.363, 2.236, 19.352], [1.218, 7.546, 23.437], [10.355, 4.05, 21.964], [5.217, 4.056, 19.522], [4.006, 7.542, 18.247], [8.91, 0.547, 23.485], [9.237, 9.3, 21.668], [7.726, 6.318, 18.868], [3.658, 0.541, 23.487], [1.268, 2.306, 21.48], [5.264, 7.687, 19.813], [8.972, 0.742, 15.969], [5.288, 0.467, 19.685], [9.023, 7.601, 18.279], [5.105, 4.049, 21.968], [5.771, 3.414, 16.882], [3.936, 0.432, 18.138], [2.524, 7.598, 19.696], [3.991, 2.299, 21.68], [1.264, 9.297, 21.478], [8.914, 4.047, 23.488], [5.1, 0.547, 21.962], [8.107, 7.484, 16.32], [1.372, 7.834, 16.367], [1.221, 4.049, 23.442], [8.106, 2.002, 18.027], [9.238, 5.799, 21.678], [0.941, 5.917, 13.456], [3.039, 4.857, 19.205], [5.258, 6.21, 17.338], [6.719, 3.585, 13.361], [3.905, 3.81, 19.155], [2.685, 9.156, 17.6], [5.339, 7.034, 15.239], [3.069, 8.101, 13.668], [9.88, 0.622, 14.104], [0.806, 2.574, 12.218], [6.257, 1.56, 15.366], [7.495, 9.044, 15.083], [3.877, 1.454, 16.454], [9.541, 8.516, 13.185]]}, "run_times": ["melt and quench of 2 cells with the learned potential PET-MAD, 64 runs (158 atoms): 3,214 to 6,331 s each on 4 vCPUs (AMD EPYC, Intel Xeon).", "r²SCAN relaxation, 126 runs (158 atoms): 135 to 856 s each on 16 vCPUs (AMD EPYC, Intel Xeon).", "HSE06 single point, 4 runs (158 atoms): 378 to 540 s each on 16 vCPUs (AMD EPYC)."]}